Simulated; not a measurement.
{"formula": "Cu2Zn8Al", "space_group": "C2/m", "property": "relaxed structure and formation energy", "method": {"name": "r²SCAN", "program": "dft", "known_error": "On alloys and other crystals with few anions or none in our tests, it missed measured formation enthalpies by 0.05 eV per atom and volumes by 1.5% on average. Its competing phases and elements may have used any of our builds. Put on one zero, their energies agreed within 0.13 meV per atom in nine of ten, but about one magnetic run in fifty ended in another state."}, "notes": ["A learned potential took the relaxation's first steps, and DFT finished it. No distortion of lower symmetry was looked for, except any that an order of spins or orbitals brings, so the crystal may be unstable against one.", "The hull is built from a list of measured and predicted phases of these elements, in the same method. Most of those were relaxed by a learned potential and then loosely by DFT, which in a few left the potential's cell as it was.", "In our tests the cohesive energies of 22 transition metals missed by 0.4 eV per atom on average, and a compound carries its elements' errors in proportion.", "The states at the Fermi level are averaged over about 0.1 eV.", "A label such as Zn1 counts that element's sites, in the structure's order.", "The formation energy is relative to fcc Cu, hcp Zn and fcc Al.", "Our list of phases has no other structure of this formula, so none was compared."], "caution": "Some of these results are doubtful; see the notes after them.", "values": {"formation_energy_eV_per_atom": -0.002, "energy_above_hull_meV_per_atom": 79, "cohesive_energy_eV_per_atom": 2.11, "band_gap_eV": 0.0, "states_at_fermi_level_per_eV_per_atom": 0.26, "unenhanced_sommerfeld_coefficient_mJ_per_K2_per_mol_of_atoms": 0.61, "density_g_per_cm3": 7.44, "volume_Å3_per_atom": 13.74, "magnetic_order": "none", "dimensions_of_bonding": 3, "is_polar": false, "nearest_neighbours_Å": {"Cu–Zn": 2.59, "Zn–Zn": 2.6, "Zn–Al": 2.62}, "neighbours": {"Cu": "10 Zn at 2.59 to 2.74 Å and 2 Cu at 2.72 Å [cuboctahedron]", "Zn1": "3 Cu (1 at 2.59 and 2 at 2.61 Å), 8 Zn at 2.64 to 2.76 Å and 1 Al at 2.88 Å [cuboctahedron]", "Zn2": "8 Zn at 2.60 to 2.73 Å, 1 Al at 2.62 Å and 3 Cu (2 at 2.67 and 1 at 2.74 Å) [cuboctahedron]", "Zn3": "7 Zn at 2.60 to 2.94 Å, 3 Cu (2 at 2.60 and 1 at 2.67 Å) and 2 Al at 2.78 Å [cuboctahedron]", "Zn4": "1 Cu at 2.59 Å, 9 Zn at 2.65 to 2.94 Å and 2 Al at 2.69 Å [cuboctahedron]", "Al": "12 Zn at 2.62 to 2.88 Å [cuboctahedron]"}, "shortest_distances_of_other_pairs_Å": {"Al–Al": 3.76, "Cu–Al": 3.83}, "lowest_mixture_of_other_formulas": [{"formula": "CuZn7", "space_group": "P-6m2", "share_of_atoms": 0.762, "formation_energy_eV_per_atom": -0.048, "structure_is_from": "Alexandria"}, {"formula": "Cu3ZnAl4", "space_group": "R-3m", "share_of_atoms": 0.182, "formation_energy_eV_per_atom": -0.21, "structure_is_from": "our own calculations"}, {"formula": "Cu17Zn35", "space_group": "P1", "share_of_atoms": 0.056, "formation_energy_eV_per_atom": -0.115, "structure_is_from": "the Materials Project"}], "energy_above_that_mixture_meV_per_atom": 79}, "structure": {"cell": {"a": 13.408, "b": 3.762, "c": 6.152, "beta": 102.99}, "sites": [["Cu", "4i", 0.2736, 0, 0.3595], ["Zn", "4i", 0.0977, 0, 0.4678], ["Zn", "4i", 0.1829, 0, 0.9141], ["Zn", "4i", 0.3571, 0, 0.7958], ["Zn", "4i", 0.4545, 0, 0.2742], ["Al", "2a", 0, 0, 0]], "relaxed_in": "r²SCAN", "before_relaxation": {"source": "a calculated one from the Alexandria database", "space_group": "C2/m", "cell": {"a": 13.422, "b": 3.884, "c": 6.309, "beta": 103.39}, "sites": [["Cu", "4i", 0.2735, 0, 0.3577], ["Zn", "4i", 0.0984, 0, 0.4726], ["Zn", "4i", 0.1835, 0, 0.9176], ["Zn", "4i", 0.3567, 0, 0.7896], ["Zn", "4i", 0.4543, 0, 0.2725], ["Al", "2a", 0, 0, 0]]}}, "notes_on_the_results": {"notes": ["In a separate calculation of its elastic constants at 0 K, a strain lowered the structure's energy, so it came out mechanically unstable. These values are for it undistorted.", "No lower state came from starting with parallel spins."]}, "run_times": {"relaxation_and_ground_state": ["The learned potential PET-MAD, first guess at the structure, which DFT may not use (11 atoms): 8 s on 4 vCPUs (AMD EPYC).", "r²SCAN single point, 2 runs (11 atoms): 13 s (225 k-points, light settings) and 18 s (72 k-points, spin-polarised) on 4 vCPUs (Intel Xeon).", "r²SCAN single point, 3 runs (11 atoms): from 8 s (225 k-points, spin-polarised, light settings) to 17 s (588 k-points) on 16 vCPUs (AMD EPYC), summing to 36 s.", "r²SCAN relaxation, 2 runs (11 atoms): 17 s (240 k-points, 10 steps) and 19 s (588 k-points, 5 steps) on 16 vCPUs (AMD EPYC).", "r²SCAN single point with band energies (11 atoms, 288 k-points, bands at 404 k-points): 19 s on 16 vCPUs (AMD EPYC).", "Together these used 27 vCPU-minutes."]}}